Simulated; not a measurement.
{"formula": "CuF2", "space_group": "P2_1/c", "property": "a structure, formation energy and energy above competing phases from up to four learned potentials", "method": {"name": "a look by learned potentials, starting from the crystal as relaxed in r²SCAN", "program": "UPET 0.3.1; MACE 0.3.16; ASE 3.30", "run_in": "the learned potential PET-OMATPES", "as_run": ["Learned potentials relaxed the crystal again, with its symmetry kept, so the structure and all values here come from their relaxations and not from DFT's. They give no moments and no gap. This is PET-OMATPES's structure."], "in_general": "Up to four learned potentials, and not DFT, relax the crystal, its elements and its likeliest competing phases: PET-MAD 1.6 and PET-OMATPES, which learned r²SCAN, and PET-OMat and MACE-MPA-0, which learned PBE. The first that suits it gives the values. None has dispersion or tells magnetic orders apart. For nine in ten dense, nonmagnetic crystals, volume was within 1% of r²SCAN's, and energy above competing phases within 25 meV per atom. ASE relaxes each structure, and our own scripts compare their energies. A gas is taken as a solid, with a fixed correction to r²SCAN's gas in the potentials that learned that functional."}, "notes": ["potential | learned from | space group | volume (Å³ per atom) | formation energy (eV per atom) | height above the lowest mixture (meV per atom) | height above the formula's lowest other listed structure (meV per atom)", "Fixed settings of the potentials' relaxations of a crystal and its competing phases, unless a run says otherwise: BFGS moves the atoms and the cell together, in steps of up to 0.15 Å, until the forces are under 0.003 eV/Å or ten energies in a row lie within 0.04 meV per atom. It stops after 300 steps, or fewer in a cell of over 20 atoms, and has then settled only if its energy moved by under 2 meV per atom in the last fifth of those steps."], "structure": {"cell": {"a": 3.331, "b": 4.528, "c": 5.303, "beta": 120.58}, "sites": [["Cu", "2a", 0, 0, 0], ["F", "4e", 0.2483, 0.1993, 0.7904]], "relaxed_in": "r²SCAN", "starting_structure": "a measured one from the Crystallography Open Database"}, "values": {"volume_in_a_learned_potential_at_its_own_relaxed_structure_in_Å³_per_atom": 11.36, "formation_energy_in_a_learned_potential_at_its_own_relaxed_structures_in_eV_per_atom": -1.838, "energy_above_competing_phases_in_a_learned_potential_at_its_own_relaxed_structures_in_meV_per_atom": -197}, "notes_on_the_results": {"notes": ["Learned potentials relaxed the crystal again, with its symmetry kept, so the structure and all values here come from their relaxations and not from DFT's. They give no moments and no gap. This is PET-OMATPES's structure.", "Relaxed CuF₂: space group P2_1/c, 6 atoms in the primitive cell, 11.36 Å³ per atom, 4.95 g/cm³", "{\"group\": \"P2_1/c\", \"cell\": {\"a\": 3.306, \"b\": 4.519, \"c\": 5.313, \"beta\": 120.79}, \"sites\": [[\"Cu\", \"2a\", 0, 0, 0], [\"F\", \"4e\", 0.2548, 0.1965, 0.7898]]}", "Neighbours: Cu has 6 F (2 at 1.91, 2 at 1.93 and 2 at 2.30 Å) [CuF₆ octahedron, uneven bonds, angles 77 to 103°]. F has 3 Cu (1 at 1.91, 1 at 1.93 and 1 at 2.30 Å, the nearest two 131° apart). The shortest Cu–Cu distance is 3.31 Å.", "PET-OMATPES | r²SCAN | P2_1/c | 11.36 | −1.838 | −197 | −10", "PET-OMat | PBE | P2_1/c | 12.09 | −1.510 | −141 | −16", "MACE-MPA-0 | PBE | P2_1/c | 12.26 | −1.483 | −109 | −9", "Each potential's energies are on its own scale. It relaxed the elements too, and the listed phases that were likeliest to compete: 2 compounds of other formulas and one other structure of this formula. In PET-OMATPES the energy above these competing phases is −197 meV per atom, which is the height above the mixture.", "PET-MAD is left out, since it learned from calculations without spin. Given the above, the following numbers count as no result, and can be far off. PET-MAD gave a volume of 11.43 Å³ per atom, a formation energy of −1.701 eV per atom, a height of −135 meV per atom above the lowest mixture and a height of −11 meV per atom above the formula's lowest other listed structure.", "In PET-OMATPES, PET-OMat and PET-MAD, the lowest mixture is 58% Cu₂F₅ (structure by analogy, space group P-1) and 42% Cu₂F₃ (structure by analogy, space group R-3c), by atoms. In MACE-MPA-0, it is 58% Cu₂F₅ (structure by analogy, space group P2_1/m, relaxed from P-1) and 42% Cu₂F₃ (structure by analogy, space group R-3c), by atoms. In each potential, the formula's lowest other listed structure is CuF₂ (structure by analogy, space group Pbca).", "Relaxing the crystal took 20 steps in PET-OMATPES (from PET-MAD's result), 26 steps in PET-OMat and 23 steps in MACE-MPA-0."]}, "run_times": {"this_calculation": ["The learned potentials MACE-MPA-0, PET-MAD, PET-OMat and PET-OMATPES, relaxation in each, 8 runs: from 26 s (6 atoms) to 82 s (28 atoms) on 4 vCPUs, summing to 4.8 min."]}}